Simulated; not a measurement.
{"material": "amorphous Sn₃₆In₃₅Zr₁₇Zn₁₂ oxide", "nominal_atomic_percent": {"In": 12.94, "O": 63.03, "Sn": 13.31, "Zn": 4.44, "Zr": 6.28}, "how_its_cells_were_made": "The learned potential PET-MAD-S 1.6 cooled 6 melts of about 99 atoms (starting temperature 3500 to 4300 K) at 77 to 96 K/ps, with its pressure corrected to DFT's, to 45% of their starting temperature, and then to 300 K in a few ps. VASP, in r²SCAN+rVV10 without spin, then relaxed each glass's atoms and volume at 0 K. Springs kept the hot anions from pairing. So fast a quench leaves more disorder than a real glass has, and the composition may really crystallise or unmix.", "cells": 6, "density": {"method": "The volume that VASP's r²SCAN+rVV10 gave after the learned potential's quench.", "known_error": "It was 4% from the measured density (root mean square) in 45 oxide glasses and dense films.", "g_per_cm3": 6.4}, "thermal_conductivity": {"method": "Calculated by the harmonic theory of Allen and Feldman, in r²SCAN+rVV10 without spin, by our plane-wave PAW DFT code. That relaxed each cell's atoms again at its volume, to 0.003 eV/Å, and found its force constants by perturbation theory, at 500 eV and Γ. They were interpolated to 4×4×4 wavevectors, with the long-ranged forces of the Born charges. A mode's diffusivity sums its couplings to the others by the heat flux, and we gave that sum's delta function a Gaussian's standard deviation of 1 to 1.1 meV, which is four spacings of the lower half of the modes. The modes have Bose–Einstein statistics, and the structure is frozen at every temperature. Anharmonicity, the long free paths of sound waves, any electrons' heat and a film's interfaces are left out.", "known_error": "It usually reads low, and it failed its check on films. For about 55 bulk oxide glasses at room temperature, it gave a median 0.8 of the measured value, and 0.65 to 1.1 for eight in ten. About a quarter of those were measured as diffusivities, which we multiplied by our own heat capacities. For 19 oxide and nitride films the median was 0.8 too, but that range was 0.5 to 1.6, and it predicted the changes between one laboratory's films no better than assuming none. In–Zn and In–Ga–Zn oxides read 0.45 to 0.75, and no oxide of Hf or Zr could be checked. Other temperatures are nearly unchecked, and the cold values can be much lower still, as Si₃N₄'s was at 100 K.", "numerical_tests": "In tests on three to fourteen oxide cells each, other k-points, a higher cutoff or HSE06 moved the value at 300 K by under 2%. Twice the atoms moved Al₂O₃'s by 2%, and SiO₂'s by −1 ± 8%. VASP's force constants, with our own sum, agreed within 3% in two cells.", "at_300_k_w_per_m_k": 0.834, "its_standard_error_over_the_cells": 0.006, "by_cell_at_300_k_w_per_m_k": {"1": 0.833, "2": 0.824, "3": 0.814, "4": 0.835, "5": 0.851, "6": 0.85}, "thermal_diffusivity_at_300_k_mm2_per_s": 0.333, "by_temperature_w_per_m_k": {"100 K": 0.446, "150 K": 0.599, "200 K": 0.707, "250 K": 0.782, "300 K": 0.834, "400 K": 0.898, "500 K": 0.933, "600 K": 0.953}}, "minimum_thermal_conductivity": {"method": "Cahill and Pohl's formula, for comparison, with the speeds of sound from Voigt's averages of VASP's r²SCAN+rVV10 elastic constants. For those a learned potential proposed how the ions follow a strain.", "known_error": "For about 75 oxides and nitrides, the value at 300 K was a median 1.0 times the measured one, and 0.7 to 1.6 for eight in ten. Such cells' Young's moduli average about a fifth under the measured ones, so the speeds are probably a tenth low.", "longitudinal_and_transverse_speeds_km_per_s": [5.14, 2.6], "at_300_k_w_per_m_k": 0.94, "at_high_temperature_w_per_m_k": 1.1}, "thermodynamics": {"method": "Our harmonic sums over the same r²SCAN+rVV10 modes of our DFT code, at constant volume.", "known_error": "They weren't checked against measurements. They leave out anharmonicity, expansion, the glass transition and the configurational entropy.", "heat_capacity_j_per_g_k": {"100 K": 0.168, "150 K": 0.25, "200 K": 0.312, "250 K": 0.358, "300 K": 0.391, "400 K": 0.433, "500 K": 0.456, "600 K": 0.47}, "vibrational_entropy_at_300_k_j_per_k_and_mole_of_atoms": 20.8, "zero_point_energy_mev_per_atom": 64.6}, "vibrations": {"method": "Our sums over the same harmonic r²SCAN+rVV10 modes and Allen–Feldman diffusivities of our DFT code, with the cells pooled. A participation ratio is 1 where all atoms share a mode's energy equally.", "known_error": "They weren't checked against measurements. In four cells of various glasses, VASP's wavenumbers agreed within about 5 cm⁻¹ (root mean square). So small a cell describes the lowest band poorly, and overstates a localised mode's participation ratio.", "columns": ["per cent of the modes", "their mean diffusivity in mm²/s", "per cent of the conductivity at 300 K", "their mean participation ratio at Γ", "per cent of the infrared intensity at Γ, by the Born charges of every cell"], "by_wavenumber_per_cm": {"0 to 50": [1.6, 0.918, 5.6, 0.15, 0.2], "50 to 100": [8.1, 0.484, 15.1, 0.26, 1.0], "100 to 150": [11.0, 0.432, 17.8, 0.31, 1.8], "150 to 200": [9.7, 0.403, 14.3, 0.36, 3.9], "200 to 250": [9.0, 0.317, 10.0, 0.4, 6.6], "250 to 300": [8.1, 0.251, 6.9, 0.38, 8.9], "300 to 350": [6.9, 0.221, 4.9, 0.31, 10.6], "350 to 400": [6.2, 0.237, 4.4, 0.28, 12.2], "400 to 450": [6.6, 0.27, 5.0, 0.28, 15.6], "450 to 500": [6.5, 0.278, 4.6, 0.29, 12.6], "500 to 550": [6.3, 0.276, 4.1, 0.28, 9.3], "550 to 600": [5.8, 0.249, 3.1, 0.24, 6.6], "600 to 650": [5.3, 0.225, 2.3, 0.23, 4.7], "650 to 700": [4.1, 0.186, 1.3, 0.17, 2.8], "700 to 750": [3.0, 0.11, 0.5, 0.1, 1.9], "750 to 800": [1.4, 0.051, 0.1, 0.04, 1.0], "800 to 850": [0.3, 0.047, 0.0, 0.03, 0.4]}}, "dielectric_response": {"method": "Perturbation theory in r²SCAN+rVV10 by our DFT code, on a shifted 2×2×2 mesh, with the ions' part from the harmonic modes at Γ. One soft mode can dominate that part in a cell, so these are medians over every cell.", "known_error": "These weren't themselves checked against measurements. In 356 oxide cells both constants were a median 2% above those of a method in VASP, whose static constant erred by about 25% against measured oxides. That one was 1.6 to 1.8 times too high for five of nine films with much La or Zr, and only 0.4 to 0.6 of the four highest measured constants, those of Nb₂O₅, SrTa₂O₆, LaLuO₃ and a bismuth borate.", "electronic_dielectric_constant": 4.37, "static_dielectric_constant": 16.3, "mean_born_charges_e": {"In": 3.35, "O": -2.2, "Sn": 4.06, "Zn": 2.25, "Zr": 4.94}}, "run_times": ["r²SCAN+rVV10 relaxation, perturbation theory with a field and Allen–Feldman sums in our DFT code, 6 runs (97 to 103 atoms): 383 to 702 s each on 16 vCPUs (AMD EPYC)."]}